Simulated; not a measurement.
{"formula": "PbO2", "space_group": "Pbcn", "property": "point defect", "of": {"defect": "Nb on Pb's site"}, "method": {"name": "HSE06 supercell at one k-point, with the atoms held where r²SCAN left them after a search in PBEsol, and corrected for its size", "program": "VASP 6.6.1, with our DFT code for the band gap and the permittivities, and pydefect 0.10.1 for the correction", "known_error": "Twenty donors' levels were 0.13 eV from measured ones on average, but the eight deeper than 0.1 eV were 0.3 off and the worst 1.2; those tests had no host whose gap r²SCAN closes."}, "notes": ["Charges from +2 to −1 were calculated, in a supercell of 48 atoms whose images lie 9.5 Å apart. There, at one mean-value k-point, away from Γ, VASP relaxed twelve defect structures with PBEsol, and then, with r²SCAN, the best at each charge that the defect held. A relaxation stops, often at its first step in the second functional, once it is predicted to gain under 4 meV more in the first or 8 meV in the second, and that gain is counted. One that runs out of steps may have up to 50 meV left. The size correction (after Kumagai and Oba) uses a static permittivity of 18 to 23 by axis, from our DFT code's perturbation theory with r²SCAN. That functional gives this crystal next to no gap, so the permittivity is a rough one, from a coarse k-mesh that avoids the points of high symmetry, and with the response to a field in HSE06.", "Only the nearest neighbours are listed, so longer bonds may be left out.", "The values leave out spin–orbit coupling."], "caution": "Some of these results are doubtful; see the notes after them.", "values": {"host_band_gap_eV": 0.2, "stable_charges": null, "transition_levels": [{"charges": "+1/0", "above_valence_band_eV": null, "below_conduction_band_eV": null}]}, "structure": {"cell": {"a": 5.044, "b": 5.949, "c": 5.479}, "sites": [["Pb", "4c", 0, 0.179, 0.25], ["O", "8d", 0.2325, 0.0958, 0.5722]], "relaxed_in": "r²SCAN", "starting_structure": "a measured one from the Crystallography Open Database"}, "ground_state": {"method": "r²SCAN", "program": "our DFT code", "energy_above_hull_meV_per_atom": 0, "magnetic_order": "none"}, "notes_on_the_results": {"notes": ["VASP then ran HSE06 on two of the defect's structures and on the perfect cell, with the atoms held. Those are the states that were stable in r²SCAN or might become so, with any other spin that lay lowest in PBEsol but that neither of the two could hold, and the hybrid hasn't tested any other charge. The valence-band top is the perfect cell's highest level, moved by r²SCAN's step from its k-point to the true top, and the gap of 0.2 eV is HSE06's by our DFT code.", "As the Fermi level rises through the gap, the defect's charge seems to go from +1 to 0. (+1/0) isn't settled: at a charge of +1, a further electron may well be held like the one before it, but this method can't show by how much. It isn't known whether the defect can turn negative.", "Counting from the valence-band top, the study from r²SCAN's energies, in the same gap, has (+1/0) not settled. Not all of that study's levels are settled.", "At a charge of +2, with one unpaired electron and 86% of the atoms' spin on two O, it has 6 O at 1.90 to 2.23 Å, where Pb had 6 O at 2.14 to 2.24 Å.", "Where Nb has a partly filled d or f shell, its levels are less sure, since its structures and spins come from semilocal functionals, and a hybrid too can misplace such a shell. At a charge of −1 the extra electrons spread widely from each of the search's usual starting structures that settled in PBEsol, whose conduction band lies too low. So four distorted starting structures were relaxed again at a k-point where that band lies 1.04 eV higher. None gave a settled structure with those electrons localised in the gap. A DX centre isn't ruled out.", "These further numbers aren't settled. By HSE06's own states, at +2 and +1, (+2/+1) lies 0.24 eV inside the conduction band.", "In r²SCAN the crystal's bands meet or nearly do, so its step to the valence-band top is rough.", "Another form of this crystal is 2 meV per atom lower, so this one may be unstable to a distortion that this supercell can't hold.", "The remaining notes are on the crystal's structure and ground state.", "The ground state's bands, in r²SCAN, touch or overlap only slightly, and that functional can close a real gap."]}, "run_times": {"this_property": ["Our DFT code, r²SCAN single point (12 atoms, 54 k-points): 4 s on 4 vCPUs (AMD EPYC 9R45).", "Our DFT code, HSE06 single point with band energies, 3 runs (12 atoms, 108 k-points, bands at 4 k-points): 75 to 94 s each on 16 vCPUs (AMD EPYC), summing to 4.3 min.", "Our DFT code, r²SCAN single point with band energies (12 atoms, 108 k-points, bands at 4 k-points): 5 s on 4 vCPUs (AMD EPYC 9R45).", "Our DFT code, r²SCAN DFPT permittivity and Born charges with their ground state, stopped by an error (12 atoms, 54 k-points): 2.1 min on 16 vCPUs (AMD EPYC).", "Our DFT code, HSE06 DFPT permittivity and Born charges with their ground state (12 atoms, 54 k-points): 6.7 min on 16 vCPUs (Intel Xeon 6975P-C).", "Our DFT code, r²SCAN DFPT Γ-point phonons with their ground state (12 atoms, 54 k-points): 12 min on 16 vCPUs (Intel Xeon).", "pydefect, finite-size charge corrections, 14 runs: 2 to 3 s each on 4 vCPUs (AMD EPYC), summing to 32 s.", "Its runs, timed or not, include those on the perfect crystal, and the semilocal search for the defect's structures."]}}